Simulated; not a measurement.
{"formula": "C19H15N3", "space_group": "P-1", "property": "electric field gradients and quadrupole couplings", "method": {"name": "r²SCAN+rVV10", "program": "dft", "known_error": "In our tests on 74 crystals, 83 quadrupole couplings of various elements lay typically 10% from the measured ones, and within 25% four times in five, though small ones can be far off."}, "notes": ["The gradients are for atoms at rest. Vzz is the tensor's principal value of largest size. A coupling is the size of eQVzz/h, for the isotope's tabulated quadrupole moment Q (Stone, IAEA, INDC(NDS)-0833, 2021). A site's number counts its element's sites in the structure's order.", "Our tests had no ²H, and no ¹⁴N in a molecule. Where water or a CH₃, NH₃ or NH₄ group turns, a measured coupling is an average, and can be far smaller.", "The remaining notes are on the crystal's structure and ground state.", "In a crystal of molecules, the gap in r²SCAN+rVV10 was typically 35 to 45% narrower than by G₀W₀ in our tests."], "structure": {"cell": {"a": 8.039, "b": 8.278, "c": 11.284, "alpha": 77.46, "beta": 81.24, "gamma": 71.22}, "sites": [["C", "2i", 0.0093, 0.3128, 0.4454], ["C", "2i", 0.0129, 0.6109, 0.7717], ["C", "2i", 0.024, 0.8365, 0.1905], ["C", "2i", 0.0605, 0.3942, 0.3307], ["C", "2i", 0.0926, 0.175, 0.8858], ["C", "2i", 0.1165, 0.7739, 0.5423], ["C", "2i", 0.1272, 0.7434, 0.9726], ["C", "2i", 0.1369, 0.7, 0.7586], ["C", "2i", 0.19, 0.7808, 0.644], ["C", "2i", 0.2042, 0.7964, 0.1559], ["C", "2i", 0.2581, 0.7489, 0.041], ["C", "2i", 0.3131, 0.9738, 0.2582], ["C", "2i", 0.3287, 0.811, 0.2339], ["C", "2i", 0.4053, 0.2821, 0.0192], ["C", "2i", 0.4161, 0.7199, 0.961], ["C", "2i", 0.4279, 0.9918, 0.3315], ["C", "2i", 0.429, 0.3167, 0.639], ["C", "2i", 0.4441, 0.1536, 0.6162], ["C", "2i", 0.4594, 0.6655, 0.2851], ["H", "2i", 0.0237, 0.454, 0.1388], ["H", "2i", 0.028, 0.1225, 0.7228], ["H", "2i", 0.0651, 0.3194, 0.5252], ["H", "2i", 0.1567, 0.4641, 0.3207], ["H", "2i", 0.1577, 0.8374, 0.4535], ["H", "2i", 0.2326, 0.1445, 0.8557], ["H", "2i", 0.2124, 0.086, 0.2174], ["H", "2i", 0.2879, 0.8478, 0.6358], ["H", "2i", 0.3146, 0.3148, 0.0983], ["H", "2i", 0.3298, 0.4306, 0.5982], ["H", "2i", 0.3558, 0.3746, 0.9383], ["H", "2i", 0.3558, 0.1397, 0.5579], ["H", "2i", 0.4053, 0.1548, 0.0066], ["H", "2i", 0.4175, 0.1199, 0.3463], ["H", "2i", 0.4731, 0.5387, 0.2657], ["N", "2i", 0.0451, 0.2215, 0.9947], ["N", "2i", 0.2104, 0.7087, 0.8617], ["N", "2i", 0.3849, 0.6982, 0.8548]], "relaxed_in": "r²SCAN+rVV10", "starting_structure": "a measured one from the Crystallography Open Database"}, "values": {"sites": {"C1": {"Vzz_1e21_V_per_m2": 2.76, "asymmetry": 0.16}, "C2": {"Vzz_1e21_V_per_m2": 2.61, "asymmetry": 0.22}, "C3": {"Vzz_1e21_V_per_m2": 2.05, "asymmetry": 0.15}, "C4": {"Vzz_1e21_V_per_m2": 2.97, "asymmetry": 0.13}, "C5": {"Vzz_1e21_V_per_m2": 3.03, "asymmetry": 0.6}, "C6": {"Vzz_1e21_V_per_m2": 3.23, "asymmetry": 0.04}, "C7": {"Vzz_1e21_V_per_m2": -2.04, "asymmetry": 0.25}, "C8": {"Vzz_1e21_V_per_m2": -3.01, "asymmetry": 0.2}, "C9": {"Vzz_1e21_V_per_m2": 2.59, "asymmetry": 0.25}, "C10": {"Vzz_1e21_V_per_m2": 3.37, "asymmetry": 0.2}, "C11": {"Vzz_1e21_V_per_m2": 1.56, "asymmetry": 0.2}, "C12": {"Vzz_1e21_V_per_m2": 3.01, "asymmetry": 0.12}, "C13": {"Vzz_1e21_V_per_m2": 2.44, "asymmetry": 0.54}, "C14": {"Vzz_1e21_V_per_m2": 0.9, "asymmetry": 0.57}, "C15": {"Vzz_1e21_V_per_m2": 1.97, "asymmetry": 0.72}, "C16": {"Vzz_1e21_V_per_m2": 3.1, "asymmetry": 0.11}, "C17": {"Vzz_1e21_V_per_m2": 3.13, "asymmetry": 0.06}, "C18": {"Vzz_1e21_V_per_m2": 2.9, "asymmetry": 0.19}, "C19": {"Vzz_1e21_V_per_m2": 2.95, "asymmetry": 0.13}, "H1": {"Vzz_1e21_V_per_m2": 2.89, "asymmetry": 0.07, "isotope": "2H", "quadrupole_coupling_size_MHz": 0.199, "highest_NQR_line_MHz": 0.153}, "H2": {"Vzz_1e21_V_per_m2": 2.89, "asymmetry": 0.08, "isotope": "2H", "quadrupole_coupling_size_MHz": 0.2, "highest_NQR_line_MHz": 0.154}, "H3": {"Vzz_1e21_V_per_m2": 2.89, "asymmetry": 0.06, "isotope": "2H", "quadrupole_coupling_size_MHz": 0.199, "highest_NQR_line_MHz": 0.153}, "H4": {"Vzz_1e21_V_per_m2": 2.87, "asymmetry": 0.06, "isotope": "2H", "quadrupole_coupling_size_MHz": 0.198, "highest_NQR_line_MHz": 0.152}, "H5": {"Vzz_1e21_V_per_m2": 2.86, "asymmetry": 0.06, "isotope": "2H", "quadrupole_coupling_size_MHz": 0.197, "highest_NQR_line_MHz": 0.151}, "H6": {"Vzz_1e21_V_per_m2": 2.77, "asymmetry": 0.08, "isotope": "2H", "quadrupole_coupling_size_MHz": 0.192, "highest_NQR_line_MHz": 0.147}, "H7": {"Vzz_1e21_V_per_m2": 2.83, "asymmetry": 0.07, "isotope": "2H", "quadrupole_coupling_size_MHz": 0.196, "highest_NQR_line_MHz": 0.15}, "H8": {"Vzz_1e21_V_per_m2": 2.9, "asymmetry": 0.06, "isotope": "2H", "quadrupole_coupling_size_MHz": 0.201, "highest_NQR_line_MHz": 0.153}, "H9": {"Vzz_1e21_V_per_m2": 2.86, "asymmetry": 0.02, "isotope": "2H", "quadrupole_coupling_size_MHz": 0.198, "highest_NQR_line_MHz": 0.149}, "H10": {"Vzz_1e21_V_per_m2": 2.85, "asymmetry": 0.06, "isotope": "2H", "quadrupole_coupling_size_MHz": 0.197, "highest_NQR_line_MHz": 0.151}, "H11": {"Vzz_1e21_V_per_m2": 2.81, "asymmetry": 0.02, "isotope": "2H", "quadrupole_coupling_size_MHz": 0.194, "highest_NQR_line_MHz": 0.147}, "H12": {"Vzz_1e21_V_per_m2": 2.88, "asymmetry": 0.06, "isotope": "2H", "quadrupole_coupling_size_MHz": 0.199, "highest_NQR_line_MHz": 0.152}, "H13": {"Vzz_1e21_V_per_m2": 2.81, "asymmetry": 0.03, "isotope": "2H", "quadrupole_coupling_size_MHz": 0.194, "highest_NQR_line_MHz": 0.147}, "H14": {"Vzz_1e21_V_per_m2": 2.88, "asymmetry": 0.06, "isotope": "2H", "quadrupole_coupling_size_MHz": 0.199, "highest_NQR_line_MHz": 0.153}, "H15": {"Vzz_1e21_V_per_m2": 2.74, "asymmetry": 0.07, "isotope": "2H", "quadrupole_coupling_size_MHz": 0.189, "highest_NQR_line_MHz": 0.145}, "N1": {"Vzz_1e21_V_per_m2": -8.96, "asymmetry": 0.09, "Vzz_axis": "at 56° to its shortest bond (to C)", "isotope": "14N", "quadrupole_coupling_size_MHz": 4.43, "highest_NQR_line_MHz": 3.42}, "N2": {"Vzz_1e21_V_per_m2": -8.41, "asymmetry": 0.35, "Vzz_axis": "at 88° to its shortest bond (to C)", "isotope": "14N", "quadrupole_coupling_size_MHz": 4.16, "highest_NQR_line_MHz": 3.48}, "N3": {"Vzz_1e21_V_per_m2": -9.29, "asymmetry": 0.74, "Vzz_axis": "at 36° to its shortest bond (to C)", "isotope": "14N", "quadrupole_coupling_size_MHz": 4.59, "highest_NQR_line_MHz": 4.29}}}, "ground_state": {"method": "r²SCAN+rVV10", "program": "dft", "energy_above_hull_meV_per_atom": 194, "magnetic_order": "none"}, "notes_on_the_results": {"notes": ["By Löwdin's projections, N1's p orbital along the axis of Vzz holds 1.60 electrons, and the two across it 1.16 each on average; N2's p orbital along the axis of Vzz holds 1.53 electrons, and the two across it 1.13 each on average; N3's p orbital along the axis of Vzz holds 1.54 electrons, and the two across it 1.11 each on average. These counts move charge from anions to cations, so they compare only between sites with like neighbours, and to about 0.03 electron. In our tests such counts followed large changes of a gradient, but not always those of about 10%."]}, "run_times": {"this_property": ["r²SCAN+rVV10 single point with electric field gradients (74 atoms, 60 k-points): 36 s on 16 vCPUs (Intel Xeon).", "r²SCAN+rVV10 single point (74 atoms, 60 k-points): 35 s on 16 vCPUs (AMD EPYC).", "Together these used 19 vCPU-minutes."]}}